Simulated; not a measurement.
{"material": "KTa₀.₇₅Nb₀.₂₅O₃/Ba₀.₅Sr₀.₅GeO₃ on SrTiO₃(001)", "family": "junctions of perovskite oxides", "design": {"substrate": "SrTiO3", "face": "001", "first": "KTa0.75Nb0.25O3", "second": "Ba0.5Sr0.5GeO3"}, "junction": "KTa₀.₇₅Nb₀.₂₅O₃/Ba₀.₅Sr₀.₅GeO₃ on SrTiO₃(001)", "structure": "perovskite", "substrate": "SrTiO₃", "face": "(001)", "method": {"program": "dft", "version": "0.2.0 for most permittivities and relaxations of superlattices", "settings": "PAW at 520 eV. Each layer is relaxed in r²SCAN as a strained bulk crystal. Its band edges are those of a dielectric-dependent hybrid, which is PBE0 with its share of exact exchange set once to the inverse of the layer's electronic permittivity in r²SCAN. r²SCAN adds the shifts from a finer k-mesh and from spin–orbit coupling. The potentials at the atoms of an r²SCAN superlattice line up the two layers, whose middles are held while the interfaces relax, and the barriers are the mean of its two interfaces'."}, "check_against_measurements": {"summary": "The barrier for holes was compared with five measured junctions (Schafranek et al., 2011; Treske et al., 2015; Baniecki et al., 2017; Kim et al., 2019; Hoffmann et al., 2026), which are too few for a verdict. Two of the five are photoemission values that their authors think 0.3 and 0.4 eV too small, and two more junctions were left out since laboratories disagree. Its mean error was 0.58 eV in a value, more than the measured values' mean size of 0.34 eV, and 0.43 eV in a change between two junctions, which beats predicting no change (0.73 eV) only through one of the five. Two barriers calculated as 1.1 eV were measured as 0.16 and 0.30 eV, and one calculated as −0.54 eV as 0.15 eV. HSE06, which hadn't been chosen beforehand, did better on the same five, with 0.37 eV in a value and 0.16 eV in a change. The barrier for electrons did worse than predicting no change, with a mean error of 1.2 eV on six junctions, whose values were derived from valence offsets and gaps, or from tunnelling fits that their authors call underestimates (Kim et al., 2017 and 2019; Cho et al., 2021). Alloys and the gaps are unchecked.", "properties": {"barrier for holes": {"bar": "missed, with too few cases, an error in a change of 0.43 eV, against a bar of 0.35 and 0.73 for predicting no change, and an error in a value of 0.58 eV, against a bar of 0.17", "least_change_taken_as_resolved": "0.75 eV"}}, "failed": {"barrier for electrons": "an error in a change of 0.83 eV, against a bar of 0.13 and 0.27 for predicting no change"}}, "warnings": "An alloy is one small ordered cell, the interfaces are undoped, and the atoms don't vibrate. Whether a layer could be grown, or would relax its strain, separate or take another structure, is untested. Each bulk layer keeps a centre of inversion, so a ferroelectric is calculated unpolarised. The superlattice's free planes can polarise. In five junctions with a titanate, barring their moves in the plane changed the r²SCAN line-up by up to 0.05 eV. Relaxed in the DFT code's r²SCAN, eleven alloys' lattice constants lay from 0.1% below to 0.8% above the interpolated ones, so an alloy's strains can be out by that much. Two B cations in equal amounts are in rock-salt order, whose gap may be far from a random alloy's. The layers share an AO plane at one interface and a BO₂ plane at the other, and the barriers are the mean of the two. Those planes leave no charge even where the cations' valences differ, so any electron gas is left out.", "definitions": "The barrier for electrons is the second layer's conduction edge less the first's, and that for holes is the first's valence edge less the second's. Of the four methods, the last is the result, and the only one that the check against measurements speaks of. The substrate only sets the lattice in the plane. Strain is positive under tension, against a lattice that in an alloy is interpolated linearly between calculated ones.", "barriers_from_the_first_layer_into_the_second_eV": {"r²SCAN": {"electrons": -1.496, "holes": -0.646}, "HSE06": {"electrons": -1.55, "holes": -0.495}, "dielectric-dependent hybrid": {"electrons": -1.639, "holes": -0.547}, "that hybrid with spin–orbit coupling": {"electrons": -1.585, "holes": -0.55}}, "calculated_alignment": "straddling (type I)", "layers": [{"material": "KTa₀.₇₅Nb₀.₂₅O₃", "is_an_ordered_model_of_an_alloy": true, "strains_along_the_cell_vectors_in_the_plane_percent": [-2.14, -2.14], "principal_strains_in_the_plane_percent": [-2.14, -2.14], "strain_along_the_growth_percent": 0.83, "mean_bonds_A": {"Ta–O": 1.972, "Nb–O": 1.974}, "mean_B_O_B_angles_degrees": {"in the plane": 180.0, "across the plane": 180.0}, "electronic_permittivity_r2scan": 5.04, "share_of_exact_exchange": 0.198, "orbitals_of_the_edges_r2scan": {"valence": {"O 2p": 0.999}, "conduction": {"Ta 5d": 0.446, "Nb 4d": 0.549}}, "gap_eV": {"r²SCAN": 2.383, "HSE06": 3.308, "dielectric-dependent hybrid": 3.605, "that hybrid with spin–orbit coupling": 3.551}, "structure_before_relaxing_A": {"symbols": ["O", "O", "O", "O", "O", "O", "O", "O", "O", "O", "O", "O", "Ta", "Ta", "Ta", "Nb", "K", "K", "K", "K"], "cell": [[5.524, 0.0, 0.0], [0.0, 5.524, 0.0], [0.0, 0.0, 8.087463]], "positions": [[1.2429, 1.5191, -0.202193], [4.0049, 1.2429, 0.202193], [1.5191, 4.2811, -0.202193], [4.2811, 4.0049, 0.202193], [0.276192, 0.0, 2.021866], [2.485808, 2.762, 2.021866], [1.2429, 1.5191, 4.245924], [4.0049, 1.2429, 3.841539], [1.5191, 4.2811, 4.245924], [4.2811, 4.0049, 3.841539], [-0.276192, 0.0, 6.065597], [3.038192, 2.762, 6.065597], [0.0, 0.0, 0.0], [2.762, 2.762, 0.0], [0.0, 0.0, 4.043731], [2.762, 2.762, 4.043731], [2.762, 0.0, 2.021866], [0.0, 2.762, 2.021866], [2.762, 0.0, 6.065597], [0.0, 2.762, 6.065597]]}, "structure_after_relaxing_A": {"symbols": ["O", "O", "O", "O", "O", "O", "O", "O", "O", "O", "O", "O", "Ta", "Ta", "Ta", "Nb", "K", "K", "K", "K"], "cell": [[5.524, 0.0, 0.0], [0.0, 5.524, 0.0], [-4.2e-05, 4.8e-05, 8.049216]], "positions": [[1.380094, 1.380867, 8.049212], [4.143179, 1.380135, 1e-05], [1.380778, 4.143913, 8.049207], [4.143863, 4.143181, 5e-06], [3.1e-05, 4e-05, 2.013928], [2.762002, 2.762032, 2.008677], [1.380877, 1.381734, 4.024612], [4.142267, 1.380922, 4.024595], [1.381691, 4.143126, 4.024621], [4.143081, 4.142313, 4.024604], [5.523926, 7e-06, 6.035288], [2.761956, 2.762016, 6.04054], [0.0, -0.0, -0.0], [2.762, 2.762, -0.0], [-2.1e-05, 2.4e-05, 4.024608], [2.761979, 2.762024, 4.024608], [2.762012, 1.3e-05, 2.014797], [9e-06, 2.762027, 2.014794], [2.761946, 3.5e-05, 6.03442], [-5.1e-05, 2.762021, 6.034422]]}}, {"material": "Ba₀.₅Sr₀.₅GeO₃", "is_an_ordered_model_of_an_alloy": true, "strains_along_the_cell_vectors_in_the_plane_percent": [1.17, 1.17], "principal_strains_in_the_plane_percent": [1.17, 1.17], "strain_along_the_growth_percent": -1.13, "mean_bonds_A": {"Ge–O": 1.939}, "mean_B_O_B_angles_degrees": {"in the plane": 177.1, "across the plane": 180.0}, "electronic_permittivity_r2scan": 5.12, "share_of_exact_exchange": 0.195, "orbitals_of_the_edges_r2scan": {"valence": {"O 2p": 1.0}, "conduction": {"O 2s": 0.239, "Ge 4s": 0.751}}, "gap_eV": {"r²SCAN": 0.242, "HSE06": 1.263, "dielectric-dependent hybrid": 1.419, "that hybrid with spin–orbit coupling": 1.416}, "structure_before_relaxing_A": {"symbols": ["O", "O", "O", "O", "O", "O", "O", "O", "O", "O", "O", "O", "Ge", "Ge", "Ge", "Ge", "Ba", "Sr", "Ba", "Sr"], "cell": [[5.524, 0.0, 0.0], [0.0, 5.524, 0.0], [0.0, 0.0, 7.667203]], "positions": [[1.2429, 1.5191, -0.191695], [4.0049, 1.2429, 0.191695], [1.5191, 4.2811, -0.191695], [4.2811, 4.0049, 0.191695], [0.276178, 0.0, 1.916801], [2.485822, 2.762, 1.916801], [1.2429, 1.5191, 4.025296], [4.0049, 1.2429, 3.641906], [1.5191, 4.2811, 4.025296], [4.2811, 4.0049, 3.641906], [-0.276178, 0.0, 5.750402], [3.038178, 2.762, 5.750402], [0.0, 0.0, 0.0], [2.762, 2.762, 0.0], [0.0, 0.0, 3.833601], [2.762, 2.762, 3.833601], [2.762, 0.0, 1.916801], [0.0, 2.762, 1.916801], [2.762, 0.0, 5.750402], [0.0, 2.762, 5.750402]]}, "structure_after_relaxing_A": {"symbols": ["O", "O", "O", "O", "O", "O", "O", "O", "O", "O", "O", "O", "Ge", "Ge", "Ge", "Ge", "Ba", "Sr", "Ba", "Sr"], "cell": [[5.524, 0.0, 0.0], [0.0, 5.524, 0.0], [0.0, 0.0, 7.634013]], "positions": [[1.346247, 1.415756, 7.633756], [4.177708, 1.415704, 0.000515], [1.346292, 4.108296, 7.633498], [4.177753, 4.108244, 0.000257], [0.000434, -0.000229, 1.908503], [2.761288, 2.762151, 1.908503], [1.346247, 1.415756, 3.817263], [4.177708, 1.415704, 3.816492], [1.346292, 4.108296, 3.817521], [4.177753, 4.108244, 3.81675], [5.523566, 0.000229, 5.72551], [2.762712, 2.761849, 5.72551], [0.0, 0.0, 0.0], [2.762, 2.762, 0.0], [0.0, 0.0, 3.817006], [2.762, 2.762, 3.817006], [2.761997, 1.2e-05, 1.908503], [8e-05, 2.762043, 1.908503], [2.762003, -1.2e-05, 5.72551], [-8e-05, 2.761957, 5.72551]]}}], "superlattice": {"thicknesses_A": {"Ba₀.₅Sr₀.₅GeO₃": 21.0, "KTa₀.₇₅Nb₀.₂₅O₃": 26.2}, "atoms_held": [1, 3, 6, 8, 11, 14, 17, 20, 23, 26, 29, 31, 34, 36, 39, 42, 45, 48, 51, 53, 56, 59, 63, 66, 70, 73, 76, 79, 82, 85, 89, 92, 95, 98, 102, 105, 108, 111, 115, 118], "structure_before_relaxing_A": {"symbols": ["O", "O", "O", "O", "O", "O", "O", "O", "O", "O", "O", "O", "O", "O", "O", "O", "O", "O", "O", "O", "O", "O", "O", "O", "O", "O", "O", "O", "O", "O", "O", "O", "O", "Ge", "Ge", "Ge", "Ge", "Ge", "Ge", "Ge", "Ge", "Ge", "Ge", "Ge", "Ba", "Ba", "Ba", "Sr", "Sr", "Sr", "Ba", "Ba", "Sr", "Sr", "Sr", "O", "O", "O", "O", "O", "O", "O", "O", "O", "O", "O", "O", "O", "O", "O", "O", "O", "O", "O", "O", "O", "O", "O", "O", "O", "O", "O", "O", "O", "O", "O", "O", "O", "O", "O", "O", "O", "O", "O", "Ta", "Ta", "Ta", "Ta", "Ta", "Ta", "Ta", "Ta", "Ta", "Ta", "Nb", "Nb", "Nb", "K", "K", "K", "K", "K", "K", "K", "K", "K", "K", "K", "K", "K"], "cell": [[5.524, 0.0, 0.0], [0.0, 5.524, 0.0], [-0.000136, 0.000156, 47.153488]], "positions": [[1.34611, 1.415912, 47.153231], [1.346247, 1.415756, 7.633756], [1.346247, 1.415756, 15.267769], [4.177708, 1.415704, 7.634528], [4.177708, 1.415704, 15.268541], [1.346156, 4.108452, 47.152973], [1.346292, 4.108296, 7.633498], [1.346292, 4.108296, 15.267511], [4.177753, 4.108244, 7.63427], [4.177753, 4.108244, 15.268283], [0.000434, 5.523771, 1.908503], [0.000434, 5.523771, 9.542516], [0.000434, 5.523771, 17.176529], [2.761288, 2.762151, 1.908503], [2.761288, 2.762151, 9.542516], [2.761288, 2.762151, 17.176529], [1.346247, 1.415756, 3.817263], [1.346247, 1.415756, 11.451276], [1.346247, 1.415756, 19.085289], [4.177708, 1.415704, 3.816492], [4.177708, 1.415704, 11.450505], [4.177708, 1.415704, 19.084518], [1.346292, 4.108296, 3.817521], [1.346292, 4.108296, 11.451534], [1.346292, 4.108296, 19.085547], [4.177753, 4.108244, 3.81675], [4.177753, 4.108244, 11.450763], [4.177753, 4.108244, 19.084776], [5.523566, 0.000229, 5.72551], [5.523566, 0.000229, 13.359523], [2.762712, 2.761849, 5.72551], [2.762712, 2.761849, 13.359523], [2.762712, 2.761849, 20.993536], [0.0, 0.0, 0.0], [0.0, 5.524, 7.634013], [0.0, 5.524, 15.268026], [2.762, 2.762, 7.634013], [2.762, 2.762, 15.268026], [0.0, 5.524, 3.817006], [0.0, 5.524, 11.451019], [0.0, 5.524, 19.085032], [2.762, 2.762, 3.817006], [2.762, 2.762, 11.451019], [2.762, 2.762, 19.085032], [2.761997, 1.2e-05, 1.908503], [2.761997, 5.524012, 9.542516], [2.761997, 5.524012, 17.176529], [8e-05, 2.762043, 1.908503], [8e-05, 2.762043, 9.542516], [8e-05, 2.762043, 17.176529], [2.762003, 5.523988, 5.72551], [2.762003, 5.523988, 13.359523], [5.52392, 2.761957, 5.72551], [5.52392, 2.761957, 13.359523], [5.52392, 2.761957, 20.993536], [1.380126, 1.380831, 23.005836], [1.380084, 1.380879, 31.055052], [1.380042, 1.380927, 39.104268], [4.143169, 1.380147, 23.00585], [4.143127, 1.380195, 31.055066], [4.143085, 1.380243, 39.104282], [4.143179, 1.380135, 1e-05], [1.38081, 4.143877, 23.005831], [1.380768, 4.143925, 31.055047], [1.380726, 4.143973, 39.104263], [4.143853, 4.143193, 23.005845], [4.143811, 4.143241, 31.055061], [4.143769, 4.143289, 39.104277], [4.143863, 4.143181, 5e-06], [2.1e-05, 5.524052, 25.019768], [-2.1e-05, 5.5241, 33.068984], [-6.3e-05, 0.000148, 41.1182], [2.761992, 2.762044, 25.014517], [2.76195, 2.762092, 33.063733], [2.761908, 2.76214, 41.112949], [1.380867, 1.381746, 27.030452], [1.380825, 1.381794, 35.079668], [1.380783, 1.381842, 43.128884], [4.142257, 1.380934, 27.030435], [4.142215, 1.380982, 35.079651], [4.142173, 1.38103, 43.128867], [1.381681, 4.143138, 27.030461], [1.381639, 4.143186, 35.079677], [1.381597, 4.143234, 43.128893], [4.143071, 4.142325, 27.030444], [4.143029, 4.142373, 35.07966], [4.142987, 4.142421, 43.128876], [-4.2e-05, 5.523971, 20.991912], [-8.4e-05, 5.524019, 29.041128], [5.523874, 5.524067, 37.090344], [5.523832, 5.524115, 45.13956], [2.761946, 2.762028, 29.04638], [2.761904, 2.762076, 37.095596], [2.761862, 2.762124, 45.144812], [-1e-05, 5.524012, 23.00584], [-5.2e-05, 5.52406, 31.055056], [-9.4e-05, 5.524108, 39.104272], [2.76199, 2.762012, 23.00584], [2.761948, 2.76206, 31.055056], [2.761906, 2.762108, 39.104272], [2.762, 2.762, -0.0], [-3.1e-05, 5.524036, 27.030448], [-7.3e-05, 5.524084, 35.079664], [-0.000115, 5.524132, 43.12888], [2.761969, 2.762036, 27.030448], [2.761927, 2.762084, 35.079664], [2.761885, 2.762132, 43.12888], [2.762002, 5.524025, 25.020637], [2.76196, 5.524073, 33.069853], [2.761918, 5.524121, 41.119069], [-1e-06, 2.762039, 25.020634], [-4.3e-05, 2.762087, 33.06985], [-8.5e-05, 2.762135, 41.119066], [2.761978, 5.523999, 20.991044], [2.761936, 5.524047, 29.04026], [2.761894, 5.524095, 37.089476], [2.761852, 5.524143, 45.138692], [-6.1e-05, 2.762033, 29.040262], [-0.000103, 2.762081, 37.089478], [5.523855, 2.762129, 45.138694]]}, "structure_after_relaxing_A": {"symbols": ["O", "O", "O", "O", "O", "O", "O", "O", "O", "O", "O", "O", "O", "O", "O", "O", "O", "O", "O", "O", "O", "O", "O", "O", "O", "O", "O", "O", "O", "O", "O", "O", "O", "Ge", "Ge", "Ge", "Ge", "Ge", "Ge", "Ge", "Ge", "Ge", "Ge", "Ge", "Ba", "Ba", "Ba", "Sr", "Sr", "Sr", "Ba", "Ba", "Sr", "Sr", "Sr", "O", "O", "O", "O", "O", "O", "O", "O", "O", "O", "O", "O", "O", "O", "O", "O", "O", "O", "O", "O", "O", "O", "O", "O", "O", "O", "O", "O", "O", "O", "O", "O", "O", "O", "O", "O", "O", "O", "O", "Ta", "Ta", "Ta", "Ta", "Ta", "Ta", "Ta", "Ta", "Ta", "Ta", "Nb", "Nb", "Nb", "K", "K", "K", "K", "K", "K", "K", "K", "K", "K", "K", "K", "K"], "cell": [[5.524, 0.0, 0.0], [0.0, 5.524, 0.0], [-0.000136, 0.000156, 47.153488]], "positions": [[1.341109, 1.365714, 47.136777], [1.346247, 1.415756, 7.633756], [1.347904, 1.414622, 15.274092], [4.177708, 1.415704, 7.634528], [4.176382, 1.41454, 15.274549], [1.341295, 4.158913, 47.136736], [1.346292, 4.108296, 7.633498], [1.347966, 4.109817, 15.274024], [4.177753, 4.108244, 7.63427], [4.176442, 4.109745, 15.274409], [0.000224, 5.523968, 1.913335], [0.000434, 5.523771, 9.542516], [0.000354, 5.524309, 17.184796], [2.762175, 2.762135, 1.950783], [2.761288, 2.762151, 9.542516], [2.762076, 2.762273, 17.185887], [1.345561, 1.417257, 3.820632], [1.346247, 1.415756, 11.451276], [1.336188, 1.425464, 19.106544], [4.178688, 1.417279, 3.82035], [4.177708, 1.415704, 11.450505], [4.188288, 1.425613, 19.106354], [1.34551, 4.106826, 3.820811], [1.346292, 4.108296, 11.451534], [1.336142, 4.098925, 19.106518], [4.17861, 4.106911, 3.820543], [4.177753, 4.108244, 11.450763], [4.188181, 4.098984, 19.106426], [5.523799, 0.000159, 5.727381], [5.523566, 0.000229, 13.359523], [2.762416, 2.761927, 5.731014], [2.762712, 2.761849, 13.359523], [2.76219, 2.762303, 21.006549], [-2e-06, 2.9e-05, -0.080862], [0.0, 5.524, 7.634013], [-9e-06, 5.524026, 15.275269], [2.762, 2.762, 7.634013], [2.762042, 2.762017, 15.275339], [5.1e-05, 5.524039, 3.813418], [0.0, 5.524, 11.451019], [0.000305, 5.524324, 19.094398], [2.762094, 2.762053, 3.838342], [2.762, 2.762, 11.451019], [2.762275, 2.762347, 19.095481], [2.762082, 6.2e-05, 1.931206], [2.761997, 5.524012, 9.542516], [2.762194, 5.524222, 17.214175], [8.7e-05, 2.762054, 1.9527], [8e-05, 2.762043, 9.542516], [0.000151, 2.762153, 17.171682], [2.762026, 5.524034, 5.73252], [2.762003, 5.523988, 13.359523], [5.523972, 2.761989, 5.737967], [5.52392, 2.761957, 13.359523], [5.524376, 2.762443, 20.85468], [1.365232, 1.396583, 22.97926], [1.380084, 1.380879, 31.055052], [1.383297, 1.383139, 39.103683], [4.158062, 1.39554, 22.979376], [4.143127, 1.380195, 31.055066], [4.140943, 1.383528, 39.103662], [4.182981, 1.365437, -0.016535], [1.365553, 4.128358, 22.979325], [1.380768, 4.143925, 31.055047], [1.382941, 4.140754, 39.103681], [4.159021, 4.128119, 22.979323], [4.143811, 4.143241, 31.055061], [4.140549, 4.141118, 39.103653], [4.183101, 4.158579, -0.016696], [0.000222, 5.5243, 25.00428], [-2.1e-05, 5.5241, 33.068984], [-0.000114, 0.000143, 41.117606], [2.762204, 2.762397, 24.995714], [2.76195, 2.762092, 33.063733], [2.762002, 2.762186, 41.107244], [1.382058, 1.381508, 27.017972], [1.380825, 1.381794, 35.079668], [1.381189, 1.383292, 43.122674], [4.142289, 1.381458, 27.017955], [4.142215, 1.380982, 35.079651], [4.140546, 1.380825, 43.122733], [1.381987, 4.143093, 27.018031], [1.381639, 4.143186, 35.079677], [1.38411, 4.144099, 43.122745], [4.142349, 4.143153, 27.018], [4.143029, 4.142373, 35.07966], [4.143278, 4.14088, 43.122755], [0.000185, 5.524213, 21.008403], [5.52411, 5.524274, 29.032955], [5.523874, 5.524067, 37.090344], [5.523995, 5.524284, 45.154948], [2.762128, 2.762234, 29.038293], [2.761904, 2.762076, 37.095596], [2.762117, 2.762162, 45.122445], [0.000691, 5.524771, 22.981595], [-5.2e-05, 5.52406, 31.055056], [-7.7e-05, 5.524096, 39.145857], [2.762688, 2.76279, 22.983835], [2.761948, 2.76206, 31.055056], [2.76193, 2.762103, 39.067673], [2.762028, 2.762028, -0.116979], [0.000389, 5.524555, 27.020087], [-7.3e-05, 5.524084, 35.079664], [-0.000637, 5.524075, 43.205705], [2.762391, 2.762563, 27.02229], [2.761927, 2.762084, 35.079664], [2.761368, 2.762063, 43.053713], [2.762391, 5.52458, 25.005315], [2.76196, 5.524073, 33.069853], [2.761838, 5.524148, 41.120066], [0.000385, 2.762524, 25.01553], [-4.3e-05, 2.762087, 33.06985], [-0.000199, 2.762107, 41.120315], [2.762409, 5.524487, 20.927956], [2.762135, 5.524271, 29.035074], [2.761894, 5.524095, 37.089476], [2.761769, 5.524158, 45.144275], [0.000133, 2.762276, 29.035247], [-0.000103, 2.762081, 37.089478], [5.523759, 2.762196, 45.145687]]}}, "run_times": ["r²SCAN relaxation of a strained layer in the DFT code, 4 runs (20 atoms): 21 to 62 s each on 16 vCPUs (AMD EPYC, Intel Xeon).", "r²SCAN bands and permittivity of a strained layer in the DFT code (20 atoms): 304 s on 16 vCPUs (AMD EPYC).", "r²SCAN, HSE06, dielectric-dependent hybrid and spin–orbit levels of a strained layer in the DFT code, 2 runs (20 atoms): 100 to 270 s each on 16 vCPUs (AMD EPYC, Intel Xeon).", "r²SCAN bands and permittivity of a strained layer in the DFT code (20 atoms): 88 s on 16 vCPUs (AMD EPYC).", "r²SCAN relaxation of the superlattice (120 atoms): 228 s on 16 vCPUs (AMD EPYC)."]}